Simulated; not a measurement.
{"formula": "HoNi2P2", "space_group": "I4/mmm", "property": "relaxed structure and formation energy", "method": {"name": "r²SCAN", "program": "our DFT code", "known_error": "On compounds of trivalent lanthanides with 4f in the core in our tests, it missed measured volumes by 1.5% and five formation enthalpies by 0.1 eV per atom on average. Its competing phases and elements may have used one too. Put on one zero, their energies agreed within 0.13 meV per atom in nine of ten, but about one magnetic run in fifty ended in another state."}, "notes": ["A learned potential took the relaxation's first steps, and DFT finished it. No distortion of lower symmetry was looked for, except any that an order of spins or orbitals brings, so the crystal may be unstable against one.", "The hull is built from a list of measured and predicted phases of these elements, in the same method. Most of those were relaxed by a learned potential and then loosely by DFT, which in a few left the potential's cell as it was.", "The states at the Fermi level are averaged over about 0.1 eV.", "Our list of phases has no other structure of this formula, so none was compared.", "Ho is calculated as trivalent, with its 4f electrons held in the core, so their moment and levels are left out. Its PAW file is pslibrary's, regenerated with an added f projector that was set by agreement with VASP.", "Holding 4f in the core leaves false steps in formation energy from one lanthanide to the next. The energy above the hull mostly cancels these steps. A frozen 4f shell overstates the lanthanides' contraction. In our r²SCAN tests against measured cells, insulators' volumes were typically 2% too large with Pr or Nd and 1 to 2% too small with Dy to Tm, against 0.5% too large with Y, La or Lu."], "structure": {"cell": {"a": 3.847, "c": 9.284}, "sites": [["Ho", "2a", 0, 0, 0], ["Ni", "4d", 0, 0.5, 0.25], ["P", "4e", 0, 0, 0.3764]], "relaxed_in": "r²SCAN", "before_relaxation": {"source": "a measured one from the Crystallography Open Database", "space_group": "I4/mmm", "cell": {"a": 3.848, "c": 9.338}, "sites": [["Ho", "2a", 0, 0, 0], ["Ni", "4d", 0, 0.5, 0.25], ["P", "4e", 0, 0, 0.376]]}}, "values": {"formation_energy_eV_per_atom": -1.103, "energy_above_hull_meV_per_atom": 0, "band_gap_eV": 0.0, "states_at_fermi_level_per_eV_per_atom": 0.29, "unenhanced_sommerfeld_coefficient_mJ_per_K2_per_mol_of_atoms": 0.69, "density_g_per_cm3": 8.32, "volume_Å3_per_atom": 13.74, "magnetic_order_without_4f_moments": "none", "dimensions_of_bonding": 3, "is_polar": false, "nearest_neighbours_Å": {"Ni–P": 2.25, "Ho–P": 2.95}, "neighbours": {"Ho": "8 P at 2.95 Å and 8 Ni at 3.01 Å [2 more P at 3.49 Å]", "Ni": "4 P at 2.25 Å, 4 Ni at 2.72 Å and 4 Ho at 3.01 Å [NiP₄ tetrahedron, angles 106 to 117°]", "P": "4 Ni at 2.25 Å, 1 P at 2.30 Å and 4 Ho at 2.95 Å"}, "shortest_distances_of_other_pairs_Å": {"Ho–Ho": 3.85}, "lowest_mixture_of_other_formulas": [{"formula": "Ho2Ni3P4", "space_group": "P-4m2", "share_of_atoms": 0.568, "formation_energy_eV_per_atom": -1.143, "structure_is_by_analogy": true}, {"formula": "Ho6Ni20P13", "space_group": "P-6", "share_of_atoms": 0.41, "formation_energy_eV_per_atom": -0.984, "structure_is_from": "the Materials Project"}, {"formula": "HoP", "space_group": "Fm-3m", "share_of_atoms": 0.021, "formation_energy_eV_per_atom": -1.876, "structure_is_from": "the Materials Project"}], "energy_above_that_mixture_meV_per_atom": -9}, "measured": ["Measured at an unlisted temperature: a = 3.848 Å and c = 9.338 Å (Reehuis et al., Journal of the Less-Common Metals 169, 139, 1991; COD 1539027). The relaxed volume is 0.6% smaller. In the measured cell, the relaxed fractional coordinates put every atom within 0.01 Å of its measured place.", "The measured magnetic order of its Ho atoms is antiferromagnetic, with k = (1/2, 0, 1/2), by neutron diffraction, on a powder, at low temperature (Reehuis et al., Journal of Alloys and Compounds, 1999). The calculation holds the 4f electrons of Ho in the core, and so leaves out their moments.", "The measured Néel temperature of its Ho atoms is 2.5 ± 0.4 K, by neutron diffraction, on a powder (Reehuis et al., Journal of Alloys and Compounds, 1999). The calculation holds the 4f electrons of Ho in the core, and so leaves out their moments.", "The measured direction of the moments of its Ho atoms is along c, by neutron diffraction, on a powder (Reehuis et al., Journal of Alloys and Compounds, 1999). The calculation holds the 4f electrons of Ho in the core, and so leaves out their moments.", "A real order can be non-collinear, or repeat over a longer distance than any of the few arrangements that are calculated.", "Measured: volume 13.83 Å³/atom (diffraction)."], "notes_on_the_results": {"notes": ["The formation energy is relative to hcp Ho (taken without spin, though weak 5d moments would lower it by about 20 meV per atom), ferromagnetic fcc Ni and black P (measured enthalpies usually start from red P or else from white P, which lies higher).", "The relaxed crystal is itself among the listed phases, one from the Materials Project, and the Materials Project or the COD lists a sample in its space group.", "No lower state came from starting with parallel spins."]}, "run_times": {"relaxation_and_ground_state": ["The learned potential PET-OMat, first guess at the structure, which DFT may not use (5 atoms): 9 s on 4 vCPUs (Intel Xeon).", "Our DFT code, r²SCAN single point, 5 runs (5 atoms): from 4 s to 12 s (both of those: 512 k-points, spin-polarised, light settings) on 4 vCPUs (AMD EPYC), summing to 36 s.", "Our DFT code, r²SCAN relaxation (5 atoms, 576 k-points, 5 steps): 11 s on 4 vCPUs (AMD EPYC).", "Our DFT code, r²SCAN relaxation (5 atoms, 1,600 k-points, 4 steps): 11 s on 16 vCPUs (Intel Xeon).", "Our DFT code, r²SCAN single point with band energies (5 atoms, 600 k-points, bands at 284 k-points): 9 s on 4 vCPUs (AMD EPYC).", "Together these used 7.3 vCPU-minutes."]}}